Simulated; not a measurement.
{"formula": "ScFe2P2", "space_group": "I4/mmm", "property": "Mössbauer parameters", "of": {"nucleus": "57Fe"}, "method": {"name": "r²SCAN", "program": "dft", "known_error": "In our tests its isomer shifts missed 37 measured ones by 0.07 mm/s on average, and its splittings were typically a quarter off, but far more in FeSi, FeP and FeSe and where d orbitals are nearly degenerate."}, "notes": ["The parameters are for atoms at rest. Velocities are for the γ ray of 14.41 keV. The splitting has the sign of eQVzz, for the excited level's tabulated quadrupole moment Q of +160 mb (Stone, IAEA, INDC(NDS)-0833, 2021).", "The isomer shift is against α-iron, at room temperature, from the density at the nucleus by a straight line that is fitted to the measured shifts of 37 sites.", "The remaining notes are on the crystal's structure and ground state.", "r²SCAN puts the magnetic metals Cr, Fe and Co too low in energy beside many of their compounds, so one that has been made can seem unstable, most of all where that element is among its competing phases."], "structure": {"cell": {"a": 3.73, "c": 9.069}, "sites": [["Sc", "2a", 0, 0, 0], ["Fe", "4d", 0, 0.5, 0.25], ["P", "4e", 0, 0, 0.3723]], "relaxed_in": "r²SCAN", "starting_structure": "a calculated one from the Open Quantum Materials Database"}, "values": {"sites": {"Fe": {"isomer_shift_mm_per_s": 0.16, "quadrupole_splitting_mm_per_s": -0.12, "Vzz_1e21_V_per_m2": -0.7, "asymmetry": 0, "Vzz_axis": "along c"}}}, "ground_state": {"method": "r²SCAN", "program": "dft", "energy_above_hull_meV_per_atom": 25, "magnetic_order": "none"}, "notes_on_the_results": {"notes": ["By Löwdin's projections, Fe's d orbitals hold 7.19 electrons, and dxy + dx²−y² − (dxz + dyz)/2 − dz² is −0.14, with z along the axis of Vzz. These counts move charge from anions to cations, so they compare only between sites with like neighbours, and to about 0.03 electron. A positive imbalance makes Vzz more positive, but uneven p orbitals, which aren't counted, often outweigh it."]}, "run_times": {"this_property": ["r²SCAN single point with electric field gradients, 2 runs (5 atoms): 13 s (3,087 k-points) and 25 s (6,561 k-points) on 4 vCPUs (AMD EPYC).", "r²SCAN single point (5 atoms, 1,600 k-points): 12 s on 4 vCPUs (AMD EPYC).", "Together these used 3.3 vCPU-minutes."]}}